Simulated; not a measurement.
{"formula": "Ti4TaCo", "space_group": "Cmmm", "property": "plasma frequency and Fermi velocity", "method": {"name": "r²SCAN", "program": "The DFT code and BoltzTraP2 26.3.1", "known_error": "In our tests on 28 metals, its plasma frequencies missed the measured ones by 13% in the median and were mostly too high, most of all in the magnets Fe and FeSn, at 1.7 and 2.6 times the measured."}, "notes": ["BoltzTraP2 interpolated the bands from 2356 irreducible k-points. The sums over the Fermi surface are at 300 K, without spin–orbit coupling. The plasma frequency is Drude's, unscreened. All electrons are taken to have one mean free path λ, which isn't calculated. Correlations that make electrons heavier are left out.", "These are the figures of the magnetic order that is given, and can change much with that order.", "The remaining notes are on the crystal's structure and ground state.", "r²SCAN puts the magnetic metals Cr, Fe and Co too low in energy beside many of their compounds, so one that has been made can seem unstable, most of all where that element is among its competing phases.", "r²SCAN can give a metal moments that are too large, or that the real one lacks, and can choose the wrong order."], "values": {"plasma_frequency_eV": 3.34, "rms_fermi_velocity_1e5_m_per_s": 2.66, "resistivity_times_mean_free_path_1e-16_ohm_m2": 12.8, "lowest_plasma_frequency_eV": 2.86, "highest_plasma_frequency_eV": 3.94, "resistivity_times_mean_free_path_along_best_axis_1e-16_ohm_m2": 9.41, "resistivity_times_mean_free_path_along_worst_axis_1e-16_ohm_m2": 16.0, "spin_polarisation_of_current_percent": -12}, "structure": {"cell": {"a": 4.573, "b": 13.939, "c": 3.027}, "sites": [["Ti", "4i", 0, 0.3566, 0], ["Ti", "4j", 0, 0.1801, 0.5], ["Ta", "2a", 0, 0, 0], ["Co", "2c", 0.5, 0, 0.5]], "relaxed_in": "r²SCAN", "starting_structure": "a calculated one from the Alexandria database"}, "ground_state": {"method": "r²SCAN", "program": "dft", "energy_above_hull_meV_per_atom": 94, "magnetic_order": "ferromagnetic"}, "notes_on_the_results": {"notes": ["The plasma frequency is 3.94 eV along c, 3.12 along b and 2.86 along a, with a root mean square of 3.34.", "The resistivity times λ is 9.41 × 10⁻¹⁶ Ω m² along c, 15.3 along b and 16.0 along a, with a harmonic mean of 12.8.", "The mean plasma frequency is 2.21 eV for the majority spin and 2.50 eV for the minority spin, which add in squares. In these sums the two spins have 0.45 and 0.52 states per eV and atom, with root-mean-square velocities of 2.57 and 2.73 × 10⁵ m/s. With one relaxation time, the current's spin polarisation is 12%, in favour of the minority spin."]}, "run_times": {"this_property": ["r²SCAN single point with band energies, 9 runs (6 atoms, 972 k-points, spin-polarised): from 14 s (bands at 140 k-points) to 43 s (bands at 342 k-points) on 16 vCPUs (AMD EPYC), summing to 3.5 min.", "BoltzTraP2, band interpolation and Boltzmann transport, 4 runs (6 atoms, 15 bands): from 5 s (140 irreducible k-points) to 35 s (2,356 irreducible k-points) on 4 vCPUs (Intel Xeon), summing to 55 s.", "Together these used 60 vCPU-minutes."]}}